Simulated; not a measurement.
{"series": "Crystals of M(C5Me5)2(thf)2 (C5Me5 is Cc1c(C)c(C)[c-](C)c1C; thf is C1CCOC1)", "what_changes": "the metal M, or the crystal's form", "about": "These values are gathered from the members' own records, and the series may have further members that aren't given here. A pair of members is compared in the methods that have both. The methods disagree on it if two put it in opposite orders, each by more than any stated margin, and it's otherwise too close to tell if one is within that margin. Signs are counted likewise. A percentage is null where the mean size is within the margin. Agreement between methods doesn't show that they're right.", "quantities": [{"quantity": "the static energy of sublimation, in kJ/mol", "methods_and_checks": ["Plane-wave PAW DFT in VASP 6.6.1, at 520 eV, without spin–orbit coupling. rev-vdW-DF2 relaxed the crystal, with its cell and in its starting symmetry unless a mode at Γ proved clearly unstable, and the free molecule. r²SCAN-D4, r²SCAN+rVV10 and, in all but the dearest crystals, PBE0-D4 are single points on those structures. The compound is taken to stay this crystal and to evaporate whole: melting, other crystal forms, the loss of a ligand and decomposition weren't calculated, so a value doesn't show that it can be sublimed. In a check against measurements, rev-vdW-DF2 met our marks for enthalpies and temperatures, but missed our mark for changes between like compounds. They're mostly halides, carbonyls, cyclopentadienyls and β-diketonates, with no amide or alkoxide. Some vibrations, single points and gases' shapes were redone after its first scores. On 69 measured crystals the enthalpy's mean error was 13% in rev-vdW-DF2, 13% in r²SCAN-D4, 19% in r²SCAN+rVV10 and 11% in PBE0-D4, with biases of +8%, +3%, +17% and +3%. Part of that is the measurements', as two of one compound differ by 13% on average, in the 39 that have several. In rev-vdW-DF2 the change between 92 like pairs was off by 14 kJ/mol (81% of its mean size), with the right sign in 40 of the 53 changes of 10 kJ/mol or more. On 29, the kelvins at which a measured pressure is reached were off by 8%, 12%, 8% and 12%, in that order of methods, and the pressures by a mean 1.0, 1.6, 1.0 and 1.7 powers of ten. For the 16 metal-organics, hypothetical packings included, log10 of the calculated pressure over the measured one averaged +1.2, +1.9, +0.1 and +2.4, and 9 M(acac)3's entropies of sublimation were 12 to 20% too high, which r²SCAN+rVV10's high enthalpies offset. Hypothetical packings were off by 24% in 25 enthalpies and 15% in 6 temperatures, in rev-vdW-DF2. The worst temperature, ZrBr4's, was off by -44%."], "members": [{"member": "Ca(C5Me5)2(thf)2 in C2/c, hypothetical, packed as its analogue in COD 4000143", "rev-vdW-DF2": 170.6, "r²SCAN-D4": 151.4, "r²SCAN+rVV10": 177.3, "PBE0-D4": 141.4}, {"member": "Sr(C5Me5)2(thf)2 in C2/c, COD 4000143", "rev-vdW-DF2": 180.1, "r²SCAN-D4": 161.3, "r²SCAN+rVV10": 188.6, "PBE0-D4": 149.8}, {"member": "Ba(C5Me5)2(thf)2 in C2/c, COD 4000144", "rev-vdW-DF2": 188.5, "r²SCAN-D4": 170.3, "r²SCAN+rVV10": 197.0, "PBE0-D4": 159.6}], "agreement": {"margin": 2.0, "all methods": {"on_each_member's_sign": {"agree": 3, "disagree": 0}, "on_each_pair's_order": {"agree": 3, "disagree": 0}}, "r²SCAN-D4 against rev-vdW-DF2": {"on_each_member's_sign": {"agree": 3, "disagree": 0}, "on_each_pair's_order": {"agree": 3, "disagree": 0}, "mean_difference": -18.7, "mean_absolute_difference_as_percent_of_the_mean_size": 10.4, "mean_absolute_difference_in_changes_between_members_as_percent_of_their_mean_size": 5.6}, "r²SCAN+rVV10 against rev-vdW-DF2": {"on_each_member's_sign": {"agree": 3, "disagree": 0}, "on_each_pair's_order": {"agree": 3, "disagree": 0}, "mean_difference": 7.9, "mean_absolute_difference_as_percent_of_the_mean_size": 4.4, "mean_absolute_difference_in_changes_between_members_as_percent_of_their_mean_size": 10.1}, "PBE0-D4 against rev-vdW-DF2": {"on_each_member's_sign": {"agree": 3, "disagree": 0}, "on_each_pair's_order": {"agree": 3, "disagree": 0}, "mean_difference": -29.5, "mean_absolute_difference_as_percent_of_the_mean_size": 16.4, "mean_absolute_difference_in_changes_between_members_as_percent_of_their_mean_size": 7.8}}}, {"quantity": "the temperature at which the crystal's vapour pressure is 133 Pa, in K", "methods_and_checks": ["Plane-wave PAW DFT in VASP 6.6.1, at 520 eV, without spin–orbit coupling. rev-vdW-DF2 relaxed the crystal, with its cell and in its starting symmetry unless a mode at Γ proved clearly unstable, and the free molecule. r²SCAN-D4, r²SCAN+rVV10 and, in all but the dearest crystals, PBE0-D4 are single points on those structures. The compound is taken to stay this crystal and to evaporate whole: melting, other crystal forms, the loss of a ligand and decomposition weren't calculated, so a value doesn't show that it can be sublimed. Every method shares rev-vdW-DF2's harmonic vibrations. The crystal has no thermal expansion or disorder, which overstates the entropy of sublimation and the pressure. The gas is ideal, with one conformer and any mirror image. Above its melting point the real pressure is the liquid's, which is lower. In a check against measurements, rev-vdW-DF2 met our marks for enthalpies and temperatures, but missed our mark for changes between like compounds. They're mostly halides, carbonyls, cyclopentadienyls and β-diketonates, with no amide or alkoxide. Some vibrations, single points and gases' shapes were redone after its first scores. On 69 measured crystals the enthalpy's mean error was 13% in rev-vdW-DF2, 13% in r²SCAN-D4, 19% in r²SCAN+rVV10 and 11% in PBE0-D4, with biases of +8%, +3%, +17% and +3%. Part of that is the measurements', as two of one compound differ by 13% on average, in the 39 that have several. In rev-vdW-DF2 the change between 92 like pairs was off by 14 kJ/mol (81% of its mean size), with the right sign in 40 of the 53 changes of 10 kJ/mol or more. On 29, the kelvins at which a measured pressure is reached were off by 8%, 12%, 8% and 12%, in that order of methods, and the pressures by a mean 1.0, 1.6, 1.0 and 1.7 powers of ten. For the 16 metal-organics, hypothetical packings included, log10 of the calculated pressure over the measured one averaged +1.2, +1.9, +0.1 and +2.4, and 9 M(acac)3's entropies of sublimation were 12 to 20% too high, which r²SCAN+rVV10's high enthalpies offset. Hypothetical packings were off by 24% in 25 enthalpies and 15% in 6 temperatures, in rev-vdW-DF2. The worst temperature, ZrBr4's, was off by -44%."], "members": [{"member": "Sr(C5Me5)2(thf)2 in C2/c, COD 4000143", "rev-vdW-DF2": 550.0, "r²SCAN-D4": 490.0, "r²SCAN+rVV10": 577.0, "PBE0-D4": 453.0}, {"member": "Ba(C5Me5)2(thf)2 in C2/c, COD 4000144", "rev-vdW-DF2": 532.0, "r²SCAN-D4": 479.0, "r²SCAN+rVV10": 557.0, "PBE0-D4": 447.0}], "agreement": {"margin": 5.0, "all methods": {"on_each_member's_sign": {"agree": 2, "disagree": 0}, "on_each_pair's_order": {"agree": 1, "disagree": 0}}, "r²SCAN-D4 against rev-vdW-DF2": {"on_each_member's_sign": {"agree": 2, "disagree": 0}, "on_each_pair's_order": {"agree": 1, "disagree": 0}, "mean_difference": -56.5, "mean_absolute_difference_as_percent_of_the_mean_size": 10.4, "mean_absolute_difference_in_changes_between_members_as_percent_of_their_mean_size": 38.9}, "r²SCAN+rVV10 against rev-vdW-DF2": {"on_each_member's_sign": {"agree": 2, "disagree": 0}, "on_each_pair's_order": {"agree": 1, "disagree": 0}, "mean_difference": 26.0, "mean_absolute_difference_as_percent_of_the_mean_size": 4.8, "mean_absolute_difference_in_changes_between_members_as_percent_of_their_mean_size": 11.1}, "PBE0-D4 against rev-vdW-DF2": {"on_each_member's_sign": {"agree": 2, "disagree": 0}, "on_each_pair's_order": {"agree": 1, "disagree": 0}, "mean_difference": -91.0, "mean_absolute_difference_as_percent_of_the_mean_size": 16.8, "mean_absolute_difference_in_changes_between_members_as_percent_of_their_mean_size": 66.7}}}]}